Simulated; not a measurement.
{"series": "the reactions of one O vacancy (at O160, a vacancy of O) in a stack of Al₂SiO₅ on GaN(0001), by the reagent", "what_changes": "the reagent", "about": "These values are gathered from the members' own records, and the series may have further members that aren't given here. A pair of members is compared in the methods that have both. The methods disagree on it if two put it in opposite orders, each by more than any stated margin, and it's otherwise too close to tell if one is within that margin. Signs are counted likewise. A percentage is null where the mean size is within the margin. Agreement between methods doesn't show that they're right.", "quantities": [{"quantity": "the barrier from the start, in eV", "methods_and_checks": [{"for": ["H that leaves", "a proton that strips its H"], "about": "Plane-wave PAW DFT, with waves that fade out about a cutoff of 510 eV and end at 561, the one k-point (¼, ¼, ¼) and 0.01 eV of Gaussian smearing. A learned potential proposed each route, and r²SCAN and HSE06 each relaxed its ends and its elastic band, unless a member's note says otherwise. The other hybrids are single points on HSE06's path, and the other functionals on r²SCAN's. Each member has its own lowest route, so the partner atoms can differ, as well as what the series changes. A route has a start and an end. Each is this route's own local minimum, with the reactants or the products side by side, and their lowest form can lie well under it. Against 10 measured activation energies of H₂'s reaction with dangling bonds and of the H's loss, with zero-point terms, HSE06 was 0.35 eV off on average (16% of their size). That missed our marks, but beat predicting no change between like cases. The others' mean misses were: HISS 0.36 eV (17%), r²SCAN 0.39 eV (18%). At the Si and Ge of a channel, its barriers counted from H₂ in the gas were on average 0.33 eV too low (21%), and its energies to free an H atom 0.48 eV too high (18%). Some of the measured barriers count from H₂ dissolved in the oxide, which could move that first error by 0.1 eV (6%) either way. Those are all in Si, SiGe, SiC or SiO₂, and no other material's, passivant's or step's energy was checked."}, {"for": ["H₂"], "about": "Plane-wave PAW DFT, with waves that fade out about a cutoff of 510 eV and end at 561, the one k-point (¼, ¼, ¼) and 0.01 eV of Gaussian smearing. A learned potential proposed each route, and r²SCAN and HSE06 each relaxed its ends and its elastic band, unless a member's note says otherwise. The other hybrids are single points on HSE06's path, and the other functionals on r²SCAN's. Each member has its own lowest route, so the partner atoms can differ, as well as what the series changes. A route has a start and an end. Each is this route's own local minimum, with the reactants or the products side by side, and their lowest form can lie well under it. A site alone was relaxed once from the clean stack's structure, with no search for lower forms. Against 10 measured activation energies of H₂'s reaction with dangling bonds and of the H's loss, with zero-point terms, HSE06 was 0.35 eV off on average (16% of their size). That missed our marks, but beat predicting no change between like cases. The others' mean misses were: HISS 0.36 eV (17%), r²SCAN 0.39 eV (18%). At the Si and Ge of a channel, its barriers counted from H₂ in the gas were on average 0.33 eV too low (21%), and its energies to free an H atom 0.48 eV too high (18%). Some of the measured barriers count from H₂ dissolved in the oxide, which could move that first error by 0.1 eV (6%) either way. Those are all in Si, SiGe, SiC or SiO₂, and no other material's, passivant's or step's energy was checked."}], "members": [{"member": "H that leaves", "note": "The step is H in the O vacancy → the vacancy + H on a nearby anion, in a cell of charge +1. In r²SCAN another route's end, with the products placed otherwise, lies 0.17 eV under this one's, so the barrier from there is that much higher.", "HSE06": 2.59, "HISS": 2.96, "r²SCAN": 2.51}, {"member": "H₂", "note": "The step is the O vacancy + H₂ → 2 H on its cations. In r²SCAN another route's start, with the reactants placed otherwise, lies 0.07 eV under this one's, so the barrier from there is that much higher.", "HSE06": 0.39, "HISS": 0.39, "r²SCAN": 0.37, "r²SCAN+rVV10": 0.38, "RPBE": 0.53}, {"member": "a proton that strips its H", "note": "The step is H in the O vacancy + H on a nearby anion → the vacancy + H₂, in a cell of charge +2. In r²SCAN another route's start, with the reactants placed otherwise, lies 0.60 eV under this one's, so the barrier from there is that much higher.", "HSE06": 1.42, "HISS": 1.58, "r²SCAN": 1.28}], "agreement": {"margin": 0.05, "all methods": {"on_each_member's_sign": {"agree": 3, "disagree": 0}, "on_each_pair's_order": {"agree": 3, "disagree": 0}}, "HISS against HSE06": {"on_each_member's_sign": {"agree": 3, "disagree": 0}, "on_each_pair's_order": {"agree": 3, "disagree": 0}, "mean_difference": 0.177, "mean_absolute_difference_as_percent_of_the_mean_size": 12.0, "mean_absolute_difference_in_changes_between_members_as_percent_of_their_mean_size": 16.8}, "r²SCAN against HSE06": {"on_each_member's_sign": {"agree": 3, "disagree": 0}, "on_each_pair's_order": {"agree": 3, "disagree": 0}, "mean_difference": -0.08, "mean_absolute_difference_as_percent_of_the_mean_size": 5.5, "mean_absolute_difference_in_changes_between_members_as_percent_of_their_mean_size": 5.5}}}, {"quantity": "the reverse barrier, in eV", "methods_and_checks": [{"for": ["H that leaves", "a proton that strips its H"], "about": "Plane-wave PAW DFT, with waves that fade out about a cutoff of 510 eV and end at 561, the one k-point (¼, ¼, ¼) and 0.01 eV of Gaussian smearing. A learned potential proposed each route, and r²SCAN and HSE06 each relaxed its ends and its elastic band, unless a member's note says otherwise. The other hybrids are single points on HSE06's path, and the other functionals on r²SCAN's. Each member has its own lowest route, so the partner atoms can differ, as well as what the series changes. A route has a start and an end. Each is this route's own local minimum, with the reactants or the products side by side, and their lowest form can lie well under it. Against 10 measured activation energies of H₂'s reaction with dangling bonds and of the H's loss, with zero-point terms, HSE06 was 0.35 eV off on average (16% of their size). That missed our marks, but beat predicting no change between like cases. The others' mean misses were: HISS 0.36 eV (17%), r²SCAN 0.39 eV (18%). At the Si and Ge of a channel, its barriers counted from H₂ in the gas were on average 0.33 eV too low (21%), and its energies to free an H atom 0.48 eV too high (18%). Some of the measured barriers count from H₂ dissolved in the oxide, which could move that first error by 0.1 eV (6%) either way. Those are all in Si, SiGe, SiC or SiO₂, and no other material's, passivant's or step's energy was checked."}, {"for": ["H₂"], "about": "Plane-wave PAW DFT, with waves that fade out about a cutoff of 510 eV and end at 561, the one k-point (¼, ¼, ¼) and 0.01 eV of Gaussian smearing. A learned potential proposed each route, and r²SCAN and HSE06 each relaxed its ends and its elastic band, unless a member's note says otherwise. The other hybrids are single points on HSE06's path, and the other functionals on r²SCAN's. Each member has its own lowest route, so the partner atoms can differ, as well as what the series changes. A route has a start and an end. Each is this route's own local minimum, with the reactants or the products side by side, and their lowest form can lie well under it. A site alone was relaxed once from the clean stack's structure, with no search for lower forms. Against 10 measured activation energies of H₂'s reaction with dangling bonds and of the H's loss, with zero-point terms, HSE06 was 0.35 eV off on average (16% of their size). That missed our marks, but beat predicting no change between like cases. The others' mean misses were: HISS 0.36 eV (17%), r²SCAN 0.39 eV (18%). At the Si and Ge of a channel, its barriers counted from H₂ in the gas were on average 0.33 eV too low (21%), and its energies to free an H atom 0.48 eV too high (18%). Some of the measured barriers count from H₂ dissolved in the oxide, which could move that first error by 0.1 eV (6%) either way. Those are all in Si, SiGe, SiC or SiO₂, and no other material's, passivant's or step's energy was checked."}], "members": [{"member": "H that leaves", "note": "The step is H in the O vacancy → the vacancy + H on a nearby anion, in a cell of charge +1. In r²SCAN another route's end, with the products placed otherwise, lies 0.17 eV under this one's, so the barrier from there is that much higher.", "HSE06": 1.2, "HISS": 1.35, "r²SCAN": 1.07}, {"member": "H₂", "note": "The step is the O vacancy + H₂ → 2 H on its cations. In r²SCAN another route's start, with the reactants placed otherwise, lies 0.07 eV under this one's, so the barrier from there is that much higher.", "HSE06": 1.23, "HISS": 1.3, "r²SCAN": 1.18, "r²SCAN+rVV10": 1.16, "RPBE": 1.22}, {"member": "a proton that strips its H", "note": "The step is H in the O vacancy + H on a nearby anion → the vacancy + H₂, in a cell of charge +2. In r²SCAN another route's start, with the reactants placed otherwise, lies 0.60 eV under this one's, so the barrier from there is that much higher.", "HSE06": 0.42, "HISS": 0.59, "r²SCAN": 0.36}], "agreement": {"margin": 0.05, "all methods": {"on_each_member's_sign": {"agree": 3, "disagree": 0}, "on_each_pair's_order": {"agree": 2, "disagree": 0, "too_close_to_tell": 1}}, "HISS against HSE06": {"on_each_member's_sign": {"agree": 3, "disagree": 0}, "on_each_pair's_order": {"agree": 2, "disagree": 0, "too_close_to_tell": 1}, "mean_difference": 0.13, "mean_absolute_difference_as_percent_of_the_mean_size": 13.7, "mean_absolute_difference_in_changes_between_members_as_percent_of_their_mean_size": 12.3}, "r²SCAN against HSE06": {"on_each_member's_sign": {"agree": 3, "disagree": 0}, "on_each_pair's_order": {"agree": 2, "disagree": 0, "too_close_to_tell": 1}, "mean_difference": -0.08, "mean_absolute_difference_as_percent_of_the_mean_size": 8.4, "mean_absolute_difference_in_changes_between_members_as_percent_of_their_mean_size": 9.9}}}, {"quantity": "the reaction energy, in eV", "methods_and_checks": [{"for": ["H that leaves", "a proton that strips its H"], "about": "Plane-wave PAW DFT, with waves that fade out about a cutoff of 510 eV and end at 561, the one k-point (¼, ¼, ¼) and 0.01 eV of Gaussian smearing. A learned potential proposed each route, and r²SCAN and HSE06 each relaxed its ends and its elastic band, unless a member's note says otherwise. The other hybrids are single points on HSE06's path, and the other functionals on r²SCAN's. Each member has its own lowest route, so the partner atoms can differ, as well as what the series changes. A route has a start and an end. Each is this route's own local minimum, with the reactants or the products side by side, and their lowest form can lie well under it. Against 10 measured activation energies of H₂'s reaction with dangling bonds and of the H's loss, with zero-point terms, HSE06 was 0.35 eV off on average (16% of their size). That missed our marks, but beat predicting no change between like cases. The others' mean misses were: HISS 0.36 eV (17%), r²SCAN 0.39 eV (18%). At the Si and Ge of a channel, its barriers counted from H₂ in the gas were on average 0.33 eV too low (21%), and its energies to free an H atom 0.48 eV too high (18%). Some of the measured barriers count from H₂ dissolved in the oxide, which could move that first error by 0.1 eV (6%) either way. Those are all in Si, SiGe, SiC or SiO₂, and no other material's, passivant's or step's energy was checked."}, {"for": ["H₂"], "about": "Plane-wave PAW DFT, with waves that fade out about a cutoff of 510 eV and end at 561, the one k-point (¼, ¼, ¼) and 0.01 eV of Gaussian smearing. A learned potential proposed each route, and r²SCAN and HSE06 each relaxed its ends and its elastic band, unless a member's note says otherwise. The other hybrids are single points on HSE06's path, and the other functionals on r²SCAN's. Each member has its own lowest route, so the partner atoms can differ, as well as what the series changes. A route has a start and an end. Each is this route's own local minimum, with the reactants or the products side by side, and their lowest form can lie well under it. A site alone was relaxed once from the clean stack's structure, with no search for lower forms. Against 10 measured activation energies of H₂'s reaction with dangling bonds and of the H's loss, with zero-point terms, HSE06 was 0.35 eV off on average (16% of their size). That missed our marks, but beat predicting no change between like cases. The others' mean misses were: HISS 0.36 eV (17%), r²SCAN 0.39 eV (18%). At the Si and Ge of a channel, its barriers counted from H₂ in the gas were on average 0.33 eV too low (21%), and its energies to free an H atom 0.48 eV too high (18%). Some of the measured barriers count from H₂ dissolved in the oxide, which could move that first error by 0.1 eV (6%) either way. Those are all in Si, SiGe, SiC or SiO₂, and no other material's, passivant's or step's energy was checked."}], "members": [{"member": "H that leaves", "note": "The step is H in the O vacancy → the vacancy + H on a nearby anion, in a cell of charge +1. In r²SCAN another route's end, with the products placed otherwise, lies 0.17 eV under this one's, so the barrier from there is that much higher.", "HSE06": 1.4, "HISS": 1.61, "r²SCAN": 1.44}, {"member": "H₂", "note": "The step is the O vacancy + H₂ → 2 H on its cations. In r²SCAN another route's start, with the reactants placed otherwise, lies 0.07 eV under this one's, so the barrier from there is that much higher.", "HSE06": -0.83, "HISS": -0.9, "r²SCAN": -0.81, "r²SCAN+rVV10": -0.79, "RPBE": -0.69}, {"member": "a proton that strips its H", "note": "The step is H in the O vacancy + H on a nearby anion → the vacancy + H₂, in a cell of charge +2. In r²SCAN another route's start, with the reactants placed otherwise, lies 0.60 eV under this one's, so the barrier from there is that much higher.", "HSE06": 1.0, "HISS": 0.99, "r²SCAN": 0.93}], "agreement": {"margin": 0.05, "all methods": {"on_each_member's_sign": {"agree": 3, "disagree": 0}, "on_each_pair's_order": {"agree": 3, "disagree": 0}}, "HISS against HSE06": {"on_each_member's_sign": {"agree": 3, "disagree": 0}, "on_each_pair's_order": {"agree": 3, "disagree": 0}, "mean_difference": 0.0433, "mean_absolute_difference_as_percent_of_the_mean_size": 9.0, "mean_absolute_difference_in_changes_between_members_as_percent_of_their_mean_size": 12.6}, "r²SCAN against HSE06": {"on_each_member's_sign": {"agree": 3, "disagree": 0}, "on_each_pair's_order": {"agree": 3, "disagree": 0}, "mean_difference": -0.00333, "mean_absolute_difference_as_percent_of_the_mean_size": 4.0, "mean_absolute_difference_in_changes_between_members_as_percent_of_their_mean_size": 4.9}}}]}